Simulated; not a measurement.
{"formula": "Mg2SiO4", "space_group": "Fd-3m", "property": "electronic permittivity and Born charges", "method": {"name": "HSE06 perturbation theory, with the ions held, on the structure from r²SCAN", "program": "dft", "known_error": "In our tests of HSE06 on 19 crystals without moments, the electronic permittivity was typically 2% from the measured one, and at worst 35% too low."}, "notes": ["The indices and the reflectance, at normal incidence, hold well below the gap and above the vibrations, and the polarisability is by Clausius and Mossotti's relation.", "Tensors have x along a and y in the plane of a and b, and a Born tensor is that of the atom at its site's listed position, with a row for each direction of the field.", "The structure's stability wasn't tested in HSE06.", "The remaining notes are on the crystal's structure and ground state.", "A real form can lie above another if it is made at high pressure or temperature. DFT can also misrank two forms, as r²SCAN puts rutile above anatase, and hcp Co above bcc.", "The gap in r²SCAN is typically 20 to 30% too narrow, by our tests."], "structure": {"origin_choice": 2, "cell": {"a": 8.061}, "sites": [["Mg", "16c", 0, 0, 0], ["Si", "8b", 0.375, 0.375, 0.375], ["O", "32e", 0.2558, 0.2558, 0.2558]], "relaxed_in": "r²SCAN", "starting_structure": "a calculated one from the Materials Project"}, "values": {"electronic_permittivity": 2.86, "refractive_index": 1.69, "principal_refractive_indices": [1.693, 1.693, 1.693], "birefringence": 0.0, "reflectance_below_the_gap": 0.066, "electronic_polarisability_Å3_per_formula_unit": 5.99, "electronic_permittivity_tensor": [[2.87, 0, 0], [0, 2.87, 0], [0, 0, 2.87]], "born_charges_e": [{"site": "Mg", "mean": 2.1, "tensor": [[2.1, -0.14, -0.14], [-0.14, 2.1, -0.14], [-0.14, -0.14, 2.1]]}, {"site": "Si", "mean": 3.25}, {"site": "O", "mean": -1.86, "tensor": [[-1.86, -0.3, -0.3], [-0.3, -1.86, -0.3], [-0.3, -0.3, -1.86]]}]}, "measured": ["Measured on Mg2SiO4 (forsterite): refractive index 1.67 (at 589 nm, single value for birefringent crystal).", "Measured on Mg2SiO4 (forsterite, Pnma): size of the birefringence 0.035 (at 589 nm).", "Measured on Mg2SiO4 (forsterite, Pnma): size of the birefringence 0.035 (at 589 nm, gamma minus alpha)."], "ground_state": {"method": "r²SCAN", "program": "dft", "energy_above_hull_meV_per_atom": 55, "magnetic_order": "none"}, "notes_on_the_results": {"notes": ["The remaining notes are on the crystal's structure and ground state.", "The crystal lies 55 meV per atom above another structure of this formula, a measured one (COD 9014297) in space group Pnma."]}, "run_times": {"this_property": ["HSE06 single point (14 atoms, 3×3×3 k-mesh): 6 s on 16 vCPUs (Intel Xeon).", "HSE06 DFPT permittivity and Born charges with their ground state (14 atoms, 3×3×3 k-mesh): 37 s on 16 vCPUs (AMD EPYC).", "Together these used 11 vCPU-minutes."]}}